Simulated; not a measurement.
{"property": "XPS core-level shifts at a defect", "host": "α-Al₂O₃", "formula": "Al2O3", "space_group": "R-3c", "defect": "an interstitial Cu", "symbol": "Cu_i(+1)", "charge": 1, "series": ["Core-level shifts of Cu in α-Al₂O₃", "Core-level shifts of the host's atoms around an interstitial guest in α-Al₂O₃"], "method": "Every value is calculated by DFT, and not measured, in the plane-wave PAW program VASP 6.6.1. The cell has 190 sites, on a lattice from r²SCAN in our DFT code, with one mean-value k-point, a cutoff of 410 eV, a finer grid for the density than usual and the PAW files Al_GW, Cu and O. The start is the lowest state of this charge in an earlier search of many sites, shapes and spins, in r²SCAN and HSE06. Its relaxation is in the meta-GGA r²SCAN, as a closed shell. That state's bonds, charges and core levels are used to choose at most three atoms, within 5.5 Å of the defect. On that structure, r²SCAN, the screened hybrid HSE06 and the GGA PBEsol give each one's binding energy as the difference of two total energies (ΔSCF), without and with a whole core hole. Its electron leaves the cell, the valence electrons relax, and the atoms and the other core electrons are held. The hole has no spin, and there is no spin–orbit coupling. Such an energy holds a constant of the PAW file, so only its shift is given, from a reference in the same supercell. Our own code aligns each cell with the perfect one by its far atoms' core levels, and takes out the potential of a charged defect's images, as Kumagai and Oba's point charges (Phys. Rev. B 89, 195205) in the crystal's calculated static permittivity. Bader charges are from critic2, with the smooth valence density summed in the whole density's basins, so they can differ from all-electron ones. The warm-ups start from neutral atoms' density, which in a charged cell draws a harmless warning from VASP's mixer (BRMIX).", "definitions": "A positive shift is to a higher binding energy. It's that between two peaks of one sample, with one Fermi level, in the limit of few defects. A defect that moves the Fermi level also moves all the peaks together, which isn't counted. A charged defect's own potential is counted, with no screening by free carriers or by a nearby defect of the other sign. The initial-state part is from the Kohn–Sham core level in the ground state, and the screening part is the rest, which is negative where the electrons screen the hole better than at the reference. The final state is the one that an SCF with a closed shell reached, and there are no satellites, widths or intensities. Few atoms lie beside a dilute defect, so a shift doesn't show that its peak could be seen. A small v is a vacancy.", "lab_check": "This method missed its lab check, whose mark was a mean miss of 25%. On 36 shifts of a host's atom with one or two known bonds changed, r²SCAN's mean miss was 0.63 eV, or 56% of the measured shifts' mean size (59% in HSE06 and 52% in PBEsol). Of the 34 that were measured at 0.3 eV or more, it gave 33 the right sign and 1 almost no shift, but it gave the smaller shift of Si–H in silicon the wrong sign. All are lines of O, C, Si, Ge or As, so no metal's line was checked, and none was measured at a lone defect in a bulk crystal. They are of the same bond at a surface, at an interface or in a film, where its strain, screening and charge differ. Our shift was too large in 13 of the 14 where our defect was charged (mostly O–H), and too small in 15 of the 22 where it was neutral. On 6 shifts between two forms of a guest, mostly in heavily doped or implanted samples, r²SCAN's mean miss was 2.55 eV (89%), with every sign right. Most of that miss is from two shifts in SiO₂ between forms of opposite charge, which it made about 2.5 times too large.", "known_error": "In our tests in r²SCAN, a cell about twice as large moved 35 shifts at 16 charged defects by a mean 0.02 eV (1.5% of their mean size) and at most 0.08, and 12 shifts at 6 neutral ones by a mean 0.04 eV (6%) and at most 0.15, at a deep defect in silicon. A cutoff of 600 eV with harder PAW files for the light elements moved 20 shifts by a mean 0.01 eV (0.7%). Like atoms' core levels in the perfect cells differ by up to 0.04 eV, and mostly by under 0.01, so a shift of under 0.1 eV means little. Searching 61 defects again, with three times the random moves, found a lower state at 7 of their 183 stable charges (4%).", "notes": ["In our tests on a few gas molecules, the frozen core of this PAW file for Al put two Al 2p shifts a mean 0.15 eV (12%) off all-electron ΔSCF's in PySCF."], "lines": [{"line": "Cu 2p", "atom": "Cu1", "which": "the defect's own Cu", "neighbours_in_r²SCAN": "6 O at 2.06 Å and 2 Al at 2.18 to 2.19 Å", "Bader_charge_in_r²SCAN_e": 0.54, "against": "the line of Cu_Al(-2) in the same crystal", "shift_eV": {"r²SCAN": 2.78, "HSE06": 2.84, "PBEsol": 2.71}, "agreement_between_methods": "The three methods agree on the sign. They span 0.13 eV, or 5% of their mean size.", "parts_in_r²SCAN_eV": {"initial_state": 2.64, "screening": 0.14}, "alignment_and_images_included_in_r²SCAN_eV": 1.12, "reference_sites_in_r²SCAN": [{"neighbours": "3 O at 1.93 Å", "Bader_charge_e": 0.68}]}, {"line": "O 1s", "atom": "O2", "which": "the O whose bonds the defect changes most, or one of several such, which is on or near a site of its own, 2.1 Å from the nearest part of the defect", "neighbours_in_r²SCAN": "4 Al at 1.88 to 2.05 Å and 1 Cu at 2.06 Å", "Bader_charge_in_r²SCAN_e": -1.64, "against": "the line of O in the perfect crystal", "shift_eV": {"r²SCAN": 0.41, "HSE06": 0.43, "PBEsol": 0.41}, "agreement_between_methods": "The three methods agree on the sign. They span 0.02 eV, or 5% of their mean size.", "parts_in_r²SCAN_eV": {"initial_state": 0.8, "screening": -0.39}, "alignment_and_images_included_in_r²SCAN_eV": 0.43, "reference_sites_in_r²SCAN": [{"neighbours": "4 Al at 1.86 to 1.97 Å", "Bader_charge_e": -1.68}]}, {"line": "Al 2p", "atom": "Al8", "which": "the Al whose bonds the defect changes most, or one of several such, which is on or near a site of its own, 2.2 Å from the nearest part of the defect", "neighbours_in_r²SCAN": "6 O at 1.85 to 2.00 Å and 1 Cu at 2.18 Å", "Bader_charge_in_r²SCAN_e": 2.5, "against": "the line of Al in the perfect crystal", "shift_eV": {"r²SCAN": 0.45, "HSE06": 0.5, "PBEsol": 0.43}, "agreement_between_methods": "The three methods agree on the sign. They span 0.07 eV, or 15% of their mean size.", "parts_in_r²SCAN_eV": {"initial_state": 0.64, "screening": -0.19}, "alignment_and_images_included_in_r²SCAN_eV": 0.43, "reference_sites_in_r²SCAN": [{"neighbours": "6 O at 1.86 to 1.97 Å", "Bader_charge_e": 2.52}]}], "structure_in_r²SCAN": {"shape": "One Cu lies between the sites, with 6 O at 2.06 Å and 2 Al at 2.18 to 2.19 Å.", "largest_force_eV_per_Å": 0.03, "nearest_and_most_shifted_atoms": {"columns": "atom, x, y and z (Å from the defect's middle), Bader charge (e), and initial-state shift (eV; Al 2p, Cu 2p and O 1s) from its own site in the perfect crystal, or for one of the defect's own atoms from its reference", "rows": ["Cu1 0.000 0.000 0.000 +0.54 +2.64", "O2 0.783 -1.517 1.153 -1.64 +0.80", "O3 1.706 -0.078 -1.153 -1.64 +0.80", "O4 -0.925 -1.437 -1.153 -1.64 +0.80", "O5 0.921 1.440 1.153 -1.64 +0.80", "O6 -0.786 1.520 -1.152 -1.64 +0.80", "O7 -1.709 0.081 1.153 -1.64 +0.80", "Al8 -0.002 0.002 -2.185 +2.50 +0.64", "Al9 -0.002 0.002 2.185 +2.50 +0.64", "Al10 2.427 -1.399 0.247 +2.52 +0.51", "Al11 0.000 -2.802 -0.246 +2.52 +0.51", "Al12 2.425 1.405 -0.246 +2.52 +0.51", "Al13 -2.429 -1.401 0.247 +2.52 +0.50", "Al14 -0.004 2.805 0.247 +2.52 +0.50", "Al15 -2.430 1.402 -0.246 +2.52 +0.50", "O16 1.649 -2.622 -1.078 -1.68 +0.46"]}, "references": {"Cu_Al(-2)": "One Cu lies 0.54 Å from a 6-fold site of Al, with 3 O at 1.93 Å."}, "primitive_cell_Å": ["-4.7596 0.0000 0.0000", "2.3798 -4.1219 0.0000", "-2.3798 1.3740 4.3321"], "supercell_matrix": [[-2, -3, -1], [0, 2, -1], [3, 0, -1]], "nearest_image_Å": 12.7}, "run_times": ["r²SCAN relaxation in VASP, with core levels and a triplet's single point, 2 runs (190 to 191 atoms): 860 to 979 s each on 16 vCPUs (AMD EPYC).", "r²SCAN relaxation of the perfect cell in VASP, with core levels (190 atoms): 185 s on 16 vCPUs (Intel Xeon).", "r²SCAN single point in VASP, and its Bader charges in critic2, 3 runs (190 to 191 atoms): 281 to 443 s each on 16 vCPUs (AMD EPYC).", "r²SCAN single points without a core hole and with each, in VASP, from a semilocal warm-up, 4 runs (190 to 191 atoms): 408 to 685 s each on 16 vCPUs (AMD EPYC, Intel Xeon).", "HSE06 single point without a core hole, in VASP, from a semilocal warm-up, 3 runs (190 to 191 atoms): 898 to 1,118 s each on 16 vCPUs (AMD EPYC, Intel Xeon).", "HSE06 single point with a core hole, in VASP, from a semilocal warm-up, 6 runs (190 to 191 atoms): 777 to 1,619 s each on 16 vCPUs (AMD EPYC, Intel Xeon).", "PBEsol single points without a core hole and with each, in VASP, from a semilocal warm-up, 4 runs (190 to 191 atoms): 172 to 629 s each on 16 vCPUs (AMD EPYC).", "PBEsol single point without a core hole, in VASP, from a semilocal warm-up (190 atoms): 137 s on 16 vCPUs (AMD EPYC)."]}